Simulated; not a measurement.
{"formula": "C7H15F6N2O2P", "space_group": "P2_1", "property": "refractive index and optical absorption", "method": {"name": "r²SCAN+rVV10 by independent particles, moved to HSE06's gap, without excitons, local fields, phonons or spin–orbit coupling", "program": "dft", "known_error": "In our tests on three crystals of molecules or rare-gas atoms the refractive index was 6 to 9% too high, partly because their relaxed cells are denser than the measured ones."}, "notes": ["The onsets rest on HSE06's gap, which is too narrow in such crystals, and leave out excitons, which lower a real edge and so take back much of that error, or reverse it. In our two tests, that gap lay 0.3 and 0.4 eV above the measured edge of absorption.", "The remaining notes are on the crystal's structure and ground state.", "In a crystal of molecules, the gap in r²SCAN+rVV10 was typically 35 to 45% narrower than by G₀W₀ in our tests."], "caution": "The crystal's structure or ground state is in some doubt; see the notes after the results.", "values": {"refractive_index_at_long_wavelengths": 1.53, "electronic_permittivity": 2.35, "refractive_index_at_589_nm": 1.54, "refractive_index_at_589_nm_by_polarisation": {"at 18° from c": 1.52, "along b": 1.52, "at 33° from a": 1.59}, "birefringence_at_long_wavelengths": 0.071, "birefringence_at_589_nm": 0.076, "abbe_number": 72, "onset_of_direct_absorption_at_1_per_μm_eV": 6.43, "onset_above_band_gap_eV": 0.01, "onset_of_direct_absorption_at_10_per_μm_eV": 6.5, "direct_absorption_at_589_nm_per_μm": 0, "efficiency_of_an_ideal_solar_cell_0.5_μm_thick_by_direct_absorption_percent": 0.0}, "structure": {"cell": {"a": 6.251, "b": 7.971, "c": 11.326, "beta": 104.77}, "sites": [["C", "2a", -0.0034, 0, 0.2119], ["C", "2a", 0.0812, 0.4185, 0.9121], ["C", "2a", 0.2743, 0.7831, 0.1156], ["C", "2a", 0.2932, 0.0614, 0.3923], ["C", "2a", 0.3295, 0.8383, 0.2461], ["C", "2a", 0.3305, 0.1391, 0.1863], ["C", "2a", 0.4728, 0.6175, 0.552], ["H", "2a", 0.0702, 0.6264, 0.7913], ["H", "2a", 0.0635, 0.4252, 0.7222], ["H", "2a", 0.1794, 0.5166, 0.5028], ["H", "2a", 0.1823, 0.1649, 0.3981], ["H", "2a", 0.3509, 0.5357, 0.9458], ["H", "2a", 0.2498, 0.953, 0.4403], ["H", "2a", 0.2506, 0.7565, 0.2996], ["H", "2a", 0.2746, 0.2629, 0.2056], ["H", "2a", 0.2664, 0.1135, 0.0893], ["H", "2a", 0.3084, 0.6493, 0.1148], ["H", "2a", 0.3716, 0.8473, 0.0618], ["H", "2a", 0.4348, 0.7314, 0.5964], ["H", "2a", 0.47, 0.6487, 0.4578], ["H", "2a", 0.49, 0.6337, 0.7872], ["H", "2a", 0.4925, 0.338, 0.7151], ["P", "2a", 0.1711, -0.0053, 0.7218], ["O", "2a", 0.0443, 0.8023, 0.0528], ["O", "2a", 0.3203, 0.4868, 0.557], ["N", "2a", 0.2723, 0.4446, 0.9816], ["N", "2a", 0.243, 0.0116, 0.2588], ["F", "2a", 0.079, 0.1348, 0.615], ["F", "2a", 0.0925, 0.8478, 0.6198], ["F", "2a", 0.0702, 0.4908, 0.2511], ["F", "2a", 0.2493, 0.1418, 0.8199], ["F", "2a", 0.2574, 0.8545, 0.8255], ["F", "2a", 0.4094, -0.0019, 0.6912]], "relaxed_in": "r²SCAN+rVV10", "starting_structure": "a measured one from the Crystallography Open Database"}, "ground_state": {"method": "r²SCAN+rVV10", "program": "dft", "energy_above_hull_meV_per_atom": 186, "magnetic_order": "none"}, "notes_on_the_results": {"notes": ["Every transition is moved up by 1.15 eV, which makes the least direct gap 6.42 eV, as in HSE06. That is also its band gap.", "The transition across r²SCAN+rVV10's least direct gap, at Γ, is weak: its Kane energy 2|p|²/m is 0.19 eV, as a mean over polarisations. The first transition at that point whose mean Kane energy is 1 eV or more lies 0.09 eV higher. But absorption is strong just above that gap, so the transition across the least direct gap doesn't describe the edge.", "Some polarisation reaches 1 per μm at 6.42 eV, and at 6.88 eV all of them do, a spread of 0.45 eV. The first polarisation lies along b and the last at 16° from c, 90° apart.", "Up to 13 eV, the mean ε₂, smoothed by 0.1 eV, has peaks of 1.2 at 6.7 eV and 0.57 at 9.0 eV.", "The remaining notes are on the crystal's structure and ground state.", "The crystal's relaxation moved far from the starting structure."]}, "run_times": {"this_property": ["HSE06 single point with band energies (66 atoms, 12 k-points, bands at 6 k-points): 37 s on 16 vCPUs (AMD EPYC).", "r²SCAN+rVV10 single point with independent-particle optics (66 atoms, 36 k-points, 256 bands, k·p interpolation between the k-points): 48 s on 16 vCPUs (AMD EPYC).", "r²SCAN+rVV10 single point with independent-particle optics (66 atoms, 36 k-points, 1 k-point for the optics, 101 empty bands): 84 s on 16 vCPUs (Intel Xeon).", "Together these used 45 vCPU-minutes."]}}